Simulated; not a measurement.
{"series": "Films of CuAl2 (θ phase) with diffuse faces", "what_changes": "the face and the current's direction", "about": "These values are gathered from the members' own records, and the series may have further members that aren't given here. A pair of members is compared in the methods that have both. The methods disagree on it if two put it in opposite orders, each by more than any stated margin, and it's otherwise too close to tell if one is within that margin. Signs are counted likewise. A percentage is null where the mean size is within the margin. Agreement between methods doesn't show that they're right.", "quantities": [{"quantity": "the resistivity at 10 nm and 295 K, in µΩ cm", "methods_and_checks": ["Plane-wave PAW DFT, on perfect crystals, each at its functional's own 0 K lattice. Each film or square line is a flawless single crystal at 295 K, with the bulk's bands, and with walls that are assumed to scatter every electron diffusely. Grain boundaries, liners, surface states and confinement are left out, so the narrowest widths only show that model's limit. It's solved in the relaxation-time approximation, in which each state takes the transport time of the nearest patch of the Fermi surface in the bulk's full Boltzmann solution for scattering by phonons. A mean is over 192 evenly spread orientations, as for long grains in series. This model passed its lab check on elemental metals' films. With diffuse faces the main method differed from 16 measured rises in resistivity of thin single-crystal films, of 6 elemental metals and nearly all from one laboratory, by 39% on average (12 too low), where our limit for passing is 50%, and gave about half of the one magnet's. It differed from 12 less certain values by a factor of 1.5 on average. An earlier study of this model missed a stricter limit on more films. Lines are unchecked. No compound has a firm check. The indices count a conventional cell whose a, b and c are 6.00, 6.00 and 4.80 Å."], "members": [{"member": "(001), with the current along [100]", "r²SCAN": 12.1, "PBEsol": 11.2, "RPBE": 11.8}, {"member": "(001), with the current at right angles to [100]", "r²SCAN": 12.1, "PBEsol": 11.2, "RPBE": 11.8}, {"member": "(100), with the current along [001]", "r²SCAN": 8.95, "PBEsol": 8.28, "RPBE": 8.62}, {"member": "(100), with the current at right angles to [001]", "r²SCAN": 9.67, "PBEsol": 9.2, "RPBE": 10.0}, {"member": "(110), with the current along [001]", "r²SCAN": 8.34, "PBEsol": 7.63, "RPBE": 7.96}, {"member": "(110), with the current at right angles to [001]", "r²SCAN": 9.41, "PBEsol": 8.69, "RPBE": 9.2}, {"member": "(101), with the current along [11-1]", "r²SCAN": 8.86, "PBEsol": 8.31, "RPBE": 8.92}, {"member": "(101), with the current at right angles to [11-1]", "r²SCAN": 9.27, "PBEsol": 8.69, "RPBE": 9.33}, {"member": "(111), with the current along [10-1]", "r²SCAN": 9.12, "PBEsol": 8.61, "RPBE": 9.2}, {"member": "(111), with the current at right angles to [10-1]", "r²SCAN": 9.55, "PBEsol": 8.95, "RPBE": 9.57}], "agreement": {"margin": 0.09, "all methods": {"on_each_member's_sign": {"agree": 10, "disagree": 0}, "on_each_pair's_order": {"agree": 40, "disagree": 1, "too_close_to_tell": 4}}, "PBEsol against r²SCAN": {"on_each_member's_sign": {"agree": 10, "disagree": 0}, "on_each_pair's_order": {"agree": 40, "disagree": 0, "too_close_to_tell": 5}, "mean_difference": -0.661, "mean_absolute_difference_as_percent_of_the_mean_size": 6.8, "mean_absolute_difference_in_changes_between_members_as_percent_of_their_mean_size": 12.9}, "RPBE against r²SCAN": {"on_each_member's_sign": {"agree": 10, "disagree": 0}, "on_each_pair's_order": {"agree": 41, "disagree": 1, "too_close_to_tell": 3}, "mean_difference": -0.097, "mean_absolute_difference_as_percent_of_the_mean_size": 2.1, "mean_absolute_difference_in_changes_between_members_as_percent_of_their_mean_size": 20.1}}}]}